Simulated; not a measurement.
{"formula": "Pb2(BO3)Br", "space_group": "P321", "property": "point defect", "of": {"defect": "Bi on Pb's site"}, "method": {"name": "r²SCAN supercell at one k-point, searched from several starting structures in PBEsol, corrected for its size, and set against HSE06's band edges", "program": "VASP 6.6.1, with our DFT code for the band edges and the permittivity, and pydefect 0.10.1 for the correction"}, "notes": ["Charges from +1 to −3 were calculated, in a supercell of 56 atoms whose images lie 10.0 Å apart. There, at one mean-value k-point, away from Γ, VASP relaxed 16 defect structures with PBEsol, and then, with r²SCAN, the best at each charge that the defect held. A relaxation stops, often at its first step in the second functional, once it is predicted to gain under 4 meV more in the first or 8 meV in the second, and that gain is counted. One that runs out of steps may have up to 50 meV left. The size correction (after Kumagai and Oba) uses a static permittivity of 10.9 to 14.5 by axis.", "Spin–orbit coupling is left out, and could move a level in the 6p shell of Bi by half an eV or more, though hardly one in its 6s shell.", "Only the nearest neighbours are listed, so longer bonds may be left out. In such a compound of Pb, HSE06's gap may be too wide as well as too narrow, and the levels' depths err with it. The edges' error also passes into the formation energies of charged states, and of those with a shallow or localised carrier.", "The remaining notes are on the crystal's structure and ground state.", "The gap in r²SCAN is typically 20 to 30% too narrow, by our tests.", "With spin–orbit coupling a gap in r²SCAN is usually too narrow, so it needn't be nearer the real one than the gap without."], "caution": "Some of these results are doubtful; see the notes after them.", "structure": {"cell": {"a": 4.99, "c": 6.79}, "sites": [["Pb", "2d", "1/3", "2/3", 0.21], ["B", "1a", 0, 0, 0], ["O", "3e", 0.7238, 0, 0], ["Br", "1b", 0, 0, 0.5]], "relaxed_in": "r²SCAN", "starting_structure": "a calculated one from the Open Quantum Materials Database"}, "values": {"host_band_gap_eV": 4.29, "stable_charges": [1, -1], "further_charges_may_be_stable": true, "transition_levels": [{"charges": "+1/-1", "above_valence_band_eV": 3.18, "below_conduction_band_eV": 1.1}], "formation_energy_with_fermi_level_at_valence_band_top_eV": {"+1": -1.63, "0": 1.57, "-1": 4.72}, "formation_energy_with_fermi_level_in_mid_gap_eV": 0.51, "growth_for_these_energies": {"favours_the_defect": "most", "chemical_potentials_from_elements_at_0_K_eV": {"Bi": 0.0, "Pb": -0.42}, "in_equilibrium_with": ["elemental Bi", "solid Pb₂B₅O₉Br from the Materials Project", "solid PbBr₂ from the Materials Project", "solid PbBiO₂Br from OQMD"]}, "capture_of_a_carrier": {"charge_before": -1, "captures": "hole", "zero_phonon_line_eV": 3.15, "relaxation_energy_eV": 0.99, "mean_phonon_energy_meV": 32, "huang_rhys_factor": null, "classical_barrier_to_nonradiative_capture_eV": 1.18, "emission_peak_if_radiative_eV": 2.16, "emission_width_at_300_K_eV": 0.57}}, "ground_state": {"method": "r²SCAN", "program": "our DFT code", "energy_above_hull_meV_per_atom": 0, "magnetic_order": "none"}, "notes_on_the_results": {"notes": ["Aligned by the mean electrostatic potential, HSE06's valence-band top lies 0.37 eV below r²SCAN's, and its conduction-band bottom 0.21 eV above r²SCAN's, whose gap is 3.70 eV with the supercell's settings. These values leave out spin–orbit coupling, which narrows the ground state's gap by 0.37 eV. Unless it is said below, a deep level stays put while those edges move, so its depth changes by that edge's shift.", "The level (+1/−1) takes more than one electron at once, but there the charge 0 lies 0.03 eV higher, so near that a negative U isn't shown.", "At a charge of +1, it has 3 O at 2.21 Å, where Pb had 3 O at 2.31 Å. At a charge of −1, it has 2 O at 2.29 Å and 2 Br at 3.11 to 3.17 Å, where Pb had 3 O at 2.31 Å (of which 1 O is now 3.46 Å away), and lies 1.2 Å off the site. At a charge of −3, it has 2 Br at 2.87 to 3.14 Å and 1 Pb at 3.03 Å, where Pb had 3 O at 2.31 Å (of which 3 O are now 3.63 to 4.24 Å away), and lies 1.9 Å off the site, and one Br atom has moved 0.8 Å away from the defect's site.", "At a charge of −1 the defect can capture a hole from the valence-band top, which frees 3.15 eV. The atoms then move, by 12.6 amu^½ Å in mass-weighted distance, and give 0.99 eV to phonons, so the emission peaks at 2.16 eV. Of that relaxation, 0.28 eV is the correction for the cell's size, mostly for the ions' polarisation beyond it. The motion and its forces are only those within the cell. By the forces that set off that motion, the phonons' mean energy is 32 meV, and so the Huang–Rhys factor is 31. That makes the band 0.42 eV wide at half its height in the cold, and 0.57 eV at 300 K. The two states' parabolas cross 1.2 eV up, which is the classical barrier to capture without light. Any error in HSE06's gap passes into these energies. This capture is at the level (0/−1), 3.15 eV above the valence-band top and 1.13 eV below the conduction-band bottom. That isn't among the levels above, since the state at a charge of 0 misses being stable by 0.03 eV where it comes nearest. In that state, with one unpaired electron and 78% of the atoms' spin on one Bi, it has 3 O at 2.24 to 2.72 Å and 1 Br at 3.16 Å, where Pb had 3 O at 2.31 Å, and lies 0.5 Å off the site. Stiff modes rule the phonons' mean energy, and far softer ones the atoms' motion, so that Huang–Rhys factor can't be trusted. The hole is taken from its band's edge, though by this method it first traps itself in this crystal, by 0.38 eV, which would lower the zero-phonon line by as much. In our tests in GaN, this method's emission peaks were 0.15 to 0.9 eV too low.", "At a charge of −3, but for the move of the conduction-band bottom to HSE06's, electrons are bound hardly more deeply than in the perfect crystal, if at all, and may lie on the host. So that charge isn't counted. Whether a charge more negative than −1 is stable isn't known, since that turns on an energy that this method can't give.", "These numbers aren't settled, and are only for information. With the Fermi level at the valence-band top, the formation energy came out at 8.69 eV at a charge of −2 and 11.89 eV at −3. Counted from the valence-band top, the runs put the level (−1/−3) at 3.58 eV.", "Br₂ and O₂ are taken as no richer than at 1000 K and 1 bar, and all else is at 0 K. With the Fermi level less than 1.63 eV above the valence-band top its energy is below zero, so it would form until it had pushed the Fermi level back."], "on_the_method": {"known_error": "Twenty donors' levels were 0.15 eV from measured ones on average, but the seven deeper than 0.1 eV were 0.4 off and the worst 1.4; formation energies were 0.5 eV off for Schottky and Frenkel pairs, nearly all in halides, and a like calculation of neutral oxygen vacancies was 0.8 eV off."}}, "run_times": {"this_property": ["Our DFT code, r²SCAN single point, 2 runs (7 atoms): 6 s (100 k-points) and 17 s (288 k-points) on 4 vCPUs.", "Our DFT code, HSE06 single point with band energies (7 atoms, 36 k-points, bands at 1 k-point): 14 s on 16 vCPUs (AMD EPYC).", "Our DFT code, r²SCAN single point with band energies (7 atoms, 144 k-points, bands at 4 k-points): 11 s on 4 vCPUs (Intel Xeon).", "Our DFT code, r²SCAN DFPT Γ-point phonons, permittivity and Born charges with their ground state (7 atoms, 100 k-points, further k-points of its own for the field's response): 33 s on 16 vCPUs (Intel Xeon).", "pydefect, finite-size charge corrections, 18 runs: 2 to 4 s each on 4 vCPUs (AMD EPYC), summing to 49 s.", "Its runs, timed or not, include those on the perfect crystal, and any on an element, but not those behind its hull of competing phases."]}}